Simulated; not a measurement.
{"formula": "Sr5Rh2Bi", "space_group": "I4/mcm", "property": "Bader charges", "method": {"name": "r²SCAN, with Bader's analysis of the density", "program": "our DFT code", "known_error": "In our tests on over 100 crystals, our DFT code's and VASP's mean charges of an element differed by 0.01 e in the median, and by about 0.3 e at most, in perchlorates, where our DFT code's match a calculation with all the electrons."}, "notes": ["A Bader charge is not an oxidation state: in a salt it's usually smaller, and in an alloy it also counts how the atoms share the space.", "Our own script averages the atoms' charges, and gives any maximum of the density on a bond between two like atoms of a non-metal or metalloid to those atoms.", "Electrons between the atoms, as in an electride, count as an atom's unless the density has a maximum there.", "The values leave out spin–orbit coupling."], "values": {"mean_charges_e": {"Sr": 1.2, "Rh": -1.94, "Bi": -2.11}, "mean_basin_volumes_Å3": {"Sr": 23.8, "Rh": 39.1, "Bi": 62.9}}, "structure": {"cell": {"a": 8.21, "c": 15.432}, "sites": [["Sr", "4c", 0, 0, 0], ["Sr", "16l", 0.1715, 0.6715, 0.1305], ["Rh", "8h", 0.3851, 0.8851, 0], ["Bi", "4a", 0, 0, 0.25]], "relaxed_in": "r²SCAN", "starting_structure": "a calculated one, made by putting other elements into a structure from the Materials Project or the Crystallography Open Database and relaxing it with the learned potential PET-OMat"}, "ground_state": {"method": "r²SCAN", "program": "our DFT code", "energy_above_hull_meV_per_atom": 0, "magnetic_order": "none"}, "run_times": {"this_property": ["Our DFT code, r²SCAN single point with Bader charges (16 atoms, 200 k-points): 10 s on 16 vCPUs (AMD EPYC)."]}}